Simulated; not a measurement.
{"material": "amorphous Al₂Mg₂O₅ on monolayer MoTe₂", "family": "amorphous insulators on monolayer channels", "design": {"channel": "MoTe2", "host": "Al", "guest": "Mg", "share": 0.5, "nitrogen": 0}, "what": "one periodic stack of amorphous Al₂Mg₂O₅ and monolayer MoTe₂, with two interfaces", "formula": "Al38Mg38Mo12H8O99Te24", "method": "A stack is periodic, with one perfect trigonal prismatic sheet of 12 formula units between the two faces of a film of the insulator. The film was melted and quenched alone by the learned potential PET-MAD, with every mass set to 25 u, and four hydrogens on each face, which extra anions balance (two H₂O in an oxide). Restraints kept it within 21 Å, the anions apart, and each hydrogen on an anion near its face. That potential, with D3's dispersion, laid the sheet on the film and set the stack's height. Then r²SCAN+rVV10 relaxed its atoms for up to about eight steps at Γ, and r²SCAN at one other k-point lined up the sheet and the film's middle by the potentials at their atoms. The insulator's edges are medians over 6 cells of the glass alone, which PET-MAD quenched and r²SCAN relaxed. They are from PBE0 with 1/ε∞ of exact exchange, in one snapshot of PET-MAD's zero-point and 300 K vibrations. The sheet is cut from the 2H crystal, as r²SCAN+rVV10 relaxes that. Its edges are the free sheet's in HSE06, each moved as spin–orbit coupling moves r²SCAN's. The code is our DFT code, but for the crystal, the spin–orbit shifts and the glass's ε∞, which are VASP's.", "check_against_measurements": {"summary": "This method failed its check, against 20 barriers for holes by photoemission on MoS₂ and WS₂ of one or more layers. A change of insulator was 1.31 eV off (root mean square), where 0.5 was allowed and predicting no change gives 1.28. The values were 1.0 eV off, and the worst, one each of TiO₂ and ZnO, 2.5 eV. Three changes of channel on silica were 0.95 eV off, against 0.57. Six conduction edges by internal photoemission were from 0.4 eV too low to 1.4 eV too high. These figures are from before hydrogen was tethered to the anions in the melt. The channel's gap, which the barrier for electrons subtracts, is unchecked, as are the density, the permittivity and the bonds.", "properties": {}}, "caveats": ["The barriers rest on the dipoles of the film's faces, which the potential and the assumed amount of hydrogen set, and the standard errors leave that out. The potential feels no long-range field, and nothing keeps a film unpolarised. So a stack's barriers are for the film's middle, between faces whose own can differ by 2 eV. An insulator that is grown on a sheet may meet it quite differently, and its screening of the sheet's gap isn't included.", "A stack has a gap if r²SCAN gives it over 0.3 eV at its one k-point. The others are averaged in, and the mean is unsound if they are the majority.", "By our own rule, a cell is partly crystallised if its cations' strongest Bragg peak is over half a perfect crystal's. Glassy ones have 0.15 to 0.4 of it, and some lie between.", "The hybrid's gaps of these glasses can miss those of real films by about 2 eV either way. Silica's is 9.9 eV against a measured 8.9 (Afanas'ev and Stesmans, 2000).", "The quick quench leaves defects in some films, such as molecules of water, or silicon with under four anions."], "this_stack": {"electron_barrier_ev": 2.065, "hole_barrier_ev": 3.15, "r2scan_gap_at_one_k_point_ev": 1.48}, "mean_of_all_stacks": {"electron_barrier_ev": 2.152, "hole_barrier_ev": 3.067, "percent_with_a_gap": 100.0}, "partly_crystallised": false, "strongest_bragg_peak_of_the_cations": 0.157, "closest_pair_across_without_hydrogen": {"atoms": "Te–O", "angstrom": 2.98}, "hydrogens_on_no_anion": 0, "oxygens_with_two_or_more_hydrogens": 0, "quench_ps": 15.3, "structure_from_learned_potential": {"lattice_angstrom": [[12.271, 0.0, 0.0], [-6.135, 10.627, 0.0], [0.0, 0.0, 25.71]], "sites_fractional": [["Mo", 0.1553, 0.669, 0.0778], ["Te", 0.8232, 0.3352, 0.0123], ["Te", 0.8246, 0.3385, 0.15], ["Mo", 0.3226, 0.0022, 0.0799], ["Te", 0.9876, 0.6689, 0.0083], ["Te", 0.9884, 0.6704, 0.1465], ["Mo", 0.1571, 0.1692, 0.0803], ["Te", 0.822, 0.8369, 0.0087], ["Te", 0.8234, 0.8355, 0.1487], ["Mo", 0.3229, 0.5038, 0.0787], ["Te", 0.9906, 0.1687, 0.0102], ["Te", 0.9898, 0.1688, 0.1499], ["Mo", 0.4893, 0.836, 0.0786], ["Te", 0.1556, 0.5012, 0.0085], ["Te", 0.157, 0.5062, 0.1486], ["Mo", 0.4913, 0.3377, 0.0805], ["Te", 0.1581, 0.0048, 0.0093], ["Te", 0.1551, 1.0, 0.1496], ["Mo", 0.6565, 0.6696, 0.0789], ["Te", 0.3236, 0.335, 0.01], ["Te", 0.3243, 0.3391, 0.1494], ["Mo", 0.8231, 0.0025, 0.0799], ["Te", 0.49, 0.6687, 0.0088], ["Te", 0.4898, 0.6706, 0.1485], ["Mo", 0.6563, 0.169, 0.0814], ["Te", 0.3228, 0.837, 0.0087], ["Te", 0.3211, 0.8334, 0.1483], ["Mo", 0.8213, 0.5033, 0.0791], ["Te", 0.4914, 0.1703, 0.0117], ["Te", 0.4884, 0.1684, 0.1505], ["Mo", 0.9894, 0.8375, 0.0779], ["Te", 0.6552, 0.5019, 0.0092], ["Te", 0.6582, 0.5052, 0.1498], ["Mo", 0.9915, 0.3365, 0.0802], ["Te", 0.658, 0.0052, 0.0102], ["Te", 0.6549, 0.0, 0.1496], ["Mg", 0.1272, 0.4733, 0.8216], ["Al", 0.2779, 0.7009, 0.5928], ["O", 0.039, 0.8052, 0.6986], ["O", 0.2222, 0.4003, 0.7803], ["O", 0.5207, 0.6987, 0.4881], ["Mg", 0.7978, 0.0159, 0.5709], ["O", 0.9081, 0.5707, 0.6005], ["O", 0.4845, 0.0407, 0.6295], ["Mg", 0.1027, 0.8152, 0.7819], ["Al", 0.4499, 0.3292, 0.3325], ["O", 0.8171, 0.3961, 0.3872], ["Al", 0.9523, 0.9062, 0.5996], ["O", 0.8119, 0.7656, 0.3224], ["O", 0.8887, 0.5796, 0.3089], ["O", 0.4409, 0.8258, 0.4302], ["Mg", 0.593, 0.953, 0.3919], ["Mg", 0.5399, 0.1374, 0.5066], ["O", 0.5354, 0.6319, 0.8273], ["Mg", 0.3968, 0.4604, 0.2619], ["Al", 0.3714, 0.991, 0.7631], ["O", 0.2918, 0.8915, 0.7092], ["O", 0.9213, 0.3415, 0.6015], ["O", 0.612, 0.6077, 0.403], ["O", 0.5543, 0.6155, 0.6528], ["O", 0.9965, 0.4975, 0.6882], ["O", 0.7839, 0.6113, 0.505], ["O", 0.5276, 0.0305, 0.7405], ["O", 0.0331, 0.2696, 0.6982], ["Al", 0.8201, 0.334, 0.449], ["O", 0.4542, 0.2575, 0.6656], ["Al", 0.2465, 0.043, 0.4735], ["O", 0.561, 0.465, 0.2974], ["Al", 0.0088, 0.01, 0.411], ["O", 0.8555, 0.0148, 0.7367], ["Mg", 0.4243, 0.2811, 0.7408], ["Mg", 0.1209, 0.5714, 0.4865], ["O", 0.9479, 0.692, 0.399], ["Al", 0.6091, 0.739, 0.7718], ["Mg", 0.9081, 0.2426, 0.8453], ["O", 0.9886, 0.1126, 0.4576], ["O", 0.234, 0.8294, 0.4276], ["Mg", 0.4505, 0.9107, 0.6781], ["O", 0.5801, 0.3704, 0.3866], ["Al", 0.1811, 0.8819, 0.6647], ["O", 0.68, 0.2985, 0.4827], ["Al", 0.7846, 0.0202, 0.7945], ["O", 0.2868, 0.4733, 0.6717], ["Al", 0.3517, 0.6381, 0.3035], ["Al", 0.1402, 0.7939, 0.5459], ["O", 0.2652, 0.5001, 0.4712], ["Al", 0.5734, 0.8637, 0.5033], ["O", 0.7386, 0.1334, 0.8049], ["O", 0.2459, 0.2331, 0.7078], ["O", 0.1489, 0.5454, 0.5926], ["O", 0.7957, 0.2465, 0.7063], ["Al", 0.0701, 0.1449, 0.5192], ["O", 0.2128, 0.1506, 0.5045], ["O", 0.6352, 0.8296, 0.3596], ["O", 0.6545, 0.8755, 0.8053], ["Mg", 0.5165, 0.7063, 0.4111], ["Al", 0.9563, 0.3562, 0.7235], ["O", 0.2483, 0.4967, 0.2691], ["O", 0.4071, 0.1699, 0.3379], ["O", 0.4842, 0.6414, 0.2787], ["Mg", 0.7892, 0.6854, 0.4375], ["O", 0.0465, 0.6917, 0.4964], ["O", 0.6598, 0.2761, 0.2895], ["Mg", 0.5122, 0.1886, 0.3987], ["O", 0.2991, 0.2918, 0.6005], ["O", 0.3617, 0.1231, 0.7746], ["Al", 0.8752, 0.6754, 0.5612], ["Al", 0.9839, 0.9844, 0.8439], ["Mg", 0.6317, 0.7074, 0.5861], ["O", 0.9086, 0.0765, 0.8399], ["O", 0.8345, 0.2063, 0.417], ["O", 0.1467, 0.1024, 0.8558], ["Al", 0.9371, 0.7329, 0.3302], ["O", 0.4936, 0.957, 0.5144], ["Mg", 0.9706, 0.5456, 0.3703], ["Mg", 0.4907, 0.0985, 0.2982], ["O", 0.4714, 0.6907, 0.7355], ["Mg", 0.2309, 0.0345, 0.3228], ["O", 0.6453, 0.8636, 0.5624], ["O", 0.9072, 0.0363, 0.3609], ["Al", 0.9551, 0.3031, 0.5391], ["O", 0.8299, 0.8232, 0.8627], ["O", 0.651, 0.2891, 0.7842], ["O", 0.5092, 0.8344, 0.8919], ["O", 0.0991, 0.9422, 0.4439], ["Al", 0.9256, 0.1001, 0.6809], ["O", 0.762, 0.5148, 0.7028], ["Mg", 0.3571, 0.7986, 0.8487], ["Mg", 0.3715, 0.2745, 0.5339], ["O", 0.4044, 0.1149, 0.4559], ["Mg", 0.3337, 0.1501, 0.846], ["Al", 0.4221, 0.6281, 0.6725], ["O", 0.3948, 0.5346, 0.5708], ["Mg", 0.6528, 0.4365, 0.5169], ["O", 0.3048, 0.2968, 0.2968], ["O", 0.7034, 0.5528, 0.8289], ["O", 0.119, 0.6965, 0.2395], ["O", 0.0886, 0.2869, 0.5466], ["Mg", 0.2216, 0.4117, 0.5952], ["O", 0.3943, 0.7406, 0.6401], ["O", 0.457, 0.1849, 0.5609], ["Al", 0.6692, 0.1729, 0.7529], ["O", 0.9911, 0.8875, 0.7934], ["O", 0.9574, 0.0173, 0.556], ["Mg", 0.647, 0.7949, 0.8725], ["O", 0.9692, 0.9887, 0.6583], ["O", 0.1254, 0.5632, 0.4058], ["O", 0.1369, 0.3374, 0.3752], ["Mg", 0.7362, 0.4547, 0.6324], ["O", 0.9564, 0.4061, 0.4912], ["O", 0.1485, 0.1065, 0.3702], ["Al", 0.2016, 0.3458, 0.7156], ["Al", 0.2154, 0.8163, 0.2829], ["Mg", 0.3467, 0.0027, 0.5833], ["Mg", 0.2864, 0.731, 0.3871], ["O", 0.816, 0.0999, 0.6359], ["O", 0.9295, 0.6496, 0.7864], ["O", 0.5155, 0.4626, 0.7517], ["O", 0.9679, 0.3768, 0.7893], ["Al", 0.4086, 0.5436, 0.5039], ["O", 0.093, 0.3391, 0.874], ["Mg", 0.763, 0.4695, 0.78], ["O", 0.831, 0.1535, 0.5231], ["O", 0.3241, 0.9744, 0.2741], ["O", 0.3715, 0.3655, 0.3884], ["O", 0.8028, 0.2847, 0.8884], ["Al", 0.3518, 0.8641, 0.4779], ["O", 0.6895, 0.9584, 0.456], ["O", 0.2587, 0.9357, 0.5181], ["O", 0.2799, 0.8823, 0.8128], ["O", 0.4744, 0.134, 0.878], ["Al", 0.5374, 0.4843, 0.8199], ["Al", 0.2877, 0.1868, 0.6501], ["Mg", 0.963, 0.2115, 0.3656], ["Mg", 0.7141, 0.4461, 0.3285], ["Al", 0.2265, 0.2685, 0.3573], ["O", 0.9006, 0.2632, 0.3073], ["Mg", 0.3672, 0.5737, 0.7924], ["O", 0.6875, 0.2797, 0.6212], ["O", 0.2708, 0.629, 0.8302], ["O", 0.301, 0.7488, 0.3122], ["Mg", 0.7538, 0.2359, 0.346], ["O", 0.8089, 0.7553, 0.5983], ["Al", 0.5255, 0.1982, 0.6237], ["O", 0.1, 0.8426, 0.3189], ["Mg", 0.6205, 0.6477, 0.3197], ["Al", 0.8332, 0.0942, 0.4607], ["Mg", 0.4637, 0.4463, 0.6185], ["Mg", 0.9415, 0.6236, 0.7089], ["O", 0.5851, 0.094, 0.3623], ["Al", 0.0767, 0.7875, 0.4393], ["Mg", 0.6495, 0.581, 0.7066], ["Al", 0.7948, 0.8767, 0.3624], ["O", 0.6134, 0.4592, 0.5876], ["O", 0.2298, 0.0277, 0.6333], ["O", 0.2126, 0.8032, 0.6093], ["O", 0.0239, 0.8249, 0.5705], ["Mg", 0.9223, 0.8863, 0.7235], ["Mg", 0.2115, 0.2852, 0.8408], ["Al", 0.5143, 0.4494, 0.4205], ["Al", 0.0009, 0.5021, 0.6194], ["Al", 0.7892, 0.2266, 0.6375], ["O", 0.7466, 0.7345, 0.7516], ["O", 0.3506, 0.6028, 0.3718], ["O", 0.4773, 0.4351, 0.4885], ["O", 0.3995, 0.3439, 0.8419], ["Al", 0.2172, 0.4846, 0.4059], ["O", 0.2698, 0.7303, 0.5248], ["O", 0.8639, 0.8604, 0.4204], ["Mg", 0.6458, 0.2113, 0.8518], ["Al", 0.8331, 0.7167, 0.8126], ["H", 0.8983, 0.2341, 0.2725], ["H", 0.0345, 0.6448, 0.253], ["H", 0.1618, 0.4433, 0.2755], ["H", 0.701, 0.3016, 0.2562], ["H", 0.0999, 0.3543, 0.9109], ["H", 0.5002, 0.8518, 0.9276], ["H", 0.8291, 0.346, 0.9155], ["H", 0.4636, 0.1041, 0.9133]]}, "structure_after_r2scan": {"lattice_angstrom": [[12.271, 0.0, 0.0], [-6.135, 10.627, 0.0], [0.0, 0.0, 25.71]], "sites_fractional": [["Mo", 0.0482, 0.6649, 0.0776], ["Te", 0.731, 0.3501, 0.0145], ["Te", 0.732, 0.3485, 0.1417], ["Mo", 0.2314, 0.0307, 0.0772], ["Te", 0.897, 0.6804, 0.0047], ["Te", 0.8999, 0.6811, 0.1516], ["Mo", 0.0494, 0.1643, 0.0787], ["Te", 0.73, 0.8463, 0.0139], ["Te", 0.7308, 0.8468, 0.1422], ["Mo", 0.2302, 0.5295, 0.0785], ["Te", 0.8991, 0.1788, 0.0053], ["Te", 0.8979, 0.1812, 0.1509], ["Mo", 0.413, 0.8476, 0.0768], ["Te", 0.0644, 0.5139, 0.0048], ["Te", 0.0623, 0.5128, 0.151], ["Mo", 0.4138, 0.3486, 0.0775], ["Te", 0.0633, 0.0136, 0.0049], ["Te", 0.0651, 0.0124, 0.1512], ["Mo", 0.548, 0.6659, 0.078], ["Te", 0.2302, 0.3473, 0.0146], ["Te", 0.2326, 0.3484, 0.1419], ["Mo", 0.7318, 0.029, 0.0779], ["Te", 0.3952, 0.6783, 0.0048], ["Te", 0.3964, 0.6827, 0.1509], ["Mo", 0.5494, 0.168, 0.0777], ["Te", 0.2307, 0.8477, 0.0133], ["Te", 0.2317, 0.8486, 0.1398], ["Mo", 0.7313, 0.5311, 0.0785], ["Te", 0.3973, 0.1827, 0.0046], ["Te", 0.3978, 0.1815, 0.1509], ["Mo", 0.9124, 0.8461, 0.0779], ["Te", 0.565, 0.5158, 0.0049], ["Te", 0.5635, 0.5153, 0.1509], ["Mo", 0.9126, 0.3465, 0.0772], ["Te", 0.5662, 0.0166, 0.0056], ["Te", 0.5639, 0.0147, 0.1502], ["Mg", 0.1487, 0.4676, 0.8222], ["Al", 0.2952, 0.7001, 0.5911], ["O", 0.0602, 0.8054, 0.6988], ["O", 0.24, 0.3905, 0.7802], ["O", 0.5471, 0.697, 0.4862], ["Mg", 0.7999, 0.011, 0.57], ["O", 0.9245, 0.5701, 0.6077], ["O", 0.5005, 0.029, 0.6292], ["Mg", 0.1237, 0.8148, 0.7806], ["Al", 0.4683, 0.3263, 0.3313], ["O", 0.8372, 0.3961, 0.3877], ["Al", 0.9509, 0.8991, 0.5992], ["O", 0.8302, 0.7637, 0.3206], ["O", 0.9078, 0.5774, 0.309], ["O", 0.4622, 0.8218, 0.4327], ["Mg", 0.612, 0.9513, 0.3925], ["Mg", 0.5612, 0.1435, 0.5063], ["O", 0.5566, 0.6289, 0.8294], ["Mg", 0.4153, 0.4589, 0.2609], ["Al", 0.392, 0.9912, 0.7635], ["O", 0.3112, 0.8939, 0.7089], ["O", 0.9388, 0.3407, 0.6035], ["O", 0.6325, 0.6036, 0.4011], ["O", 0.564, 0.6053, 0.6544], ["O", 0.0179, 0.4949, 0.6901], ["O", 0.8068, 0.613, 0.5052], ["O", 0.5483, 0.0305, 0.7416], ["O", 0.0479, 0.2627, 0.6995], ["Al", 0.842, 0.3349, 0.4495], ["O", 0.4804, 0.2598, 0.6645], ["Al", 0.2564, 0.0387, 0.474], ["O", 0.5788, 0.4619, 0.296], ["Al", 0.0248, 0.0085, 0.4101], ["O", 0.872, 0.0107, 0.7374], ["Mg", 0.439, 0.2784, 0.7393], ["Mg", 0.1453, 0.5703, 0.4898], ["O", 0.9683, 0.6905, 0.3988], ["Al", 0.6277, 0.7358, 0.7736], ["Mg", 0.9292, 0.2389, 0.848], ["O", 0.003, 0.1097, 0.4573], ["O", 0.2589, 0.8355, 0.4247], ["Mg", 0.4678, 0.9041, 0.6796], ["O", 0.5975, 0.3647, 0.385], ["Al", 0.2013, 0.8842, 0.6635], ["O", 0.7019, 0.3013, 0.4826], ["Al", 0.8054, 0.0171, 0.796], ["O", 0.2949, 0.4681, 0.6716], ["Al", 0.3693, 0.6365, 0.3018], ["Al", 0.135, 0.7942, 0.5482], ["O", 0.2898, 0.4939, 0.4699], ["Al", 0.5784, 0.8597, 0.4997], ["O", 0.7587, 0.1297, 0.8081], ["O", 0.2668, 0.2316, 0.7034], ["O", 0.1644, 0.5447, 0.5892], ["O", 0.8148, 0.2449, 0.7084], ["Al", 0.0788, 0.1389, 0.5203], ["O", 0.2188, 0.1401, 0.5072], ["O", 0.6535, 0.829, 0.3585], ["O", 0.6757, 0.8724, 0.8072], ["Mg", 0.5384, 0.7026, 0.4098], ["Al", 0.9759, 0.3532, 0.7254], ["O", 0.2666, 0.497, 0.2665], ["O", 0.4208, 0.1654, 0.338], ["O", 0.5023, 0.6401, 0.2766], ["Mg", 0.8095, 0.687, 0.439], ["O", 0.0787, 0.6934, 0.4953], ["O", 0.6729, 0.2698, 0.2898], ["Mg", 0.5211, 0.1831, 0.3998], ["O", 0.3333, 0.2983, 0.5962], ["O", 0.3838, 0.1243, 0.7761], ["Al", 0.8494, 0.6519, 0.5713], ["Al", 0.0056, 0.9809, 0.8448], ["Mg", 0.6232, 0.7098, 0.5871], ["O", 0.9302, 0.0729, 0.8411], ["O", 0.8518, 0.2052, 0.417], ["O", 0.1685, 0.0975, 0.8577], ["Al", 0.9549, 0.7307, 0.3303], ["O", 0.5041, 0.9646, 0.5114], ["Mg", 0.9909, 0.5447, 0.371], ["Mg", 0.5053, 0.0934, 0.2992], ["O", 0.4891, 0.6853, 0.737], ["Mg", 0.2456, 0.0305, 0.3232], ["O", 0.6406, 0.8656, 0.5622], ["O", 0.9263, 0.0351, 0.3588], ["Al", 0.9737, 0.3034, 0.5411], ["O", 0.8539, 0.8208, 0.8644], ["O", 0.6763, 0.2886, 0.7889], ["O", 0.5279, 0.828, 0.894], ["O", 0.114, 0.9378, 0.4421], ["Al", 0.9408, 0.0946, 0.6812], ["O", 0.7786, 0.5108, 0.7065], ["Mg", 0.3795, 0.7928, 0.8473], ["Mg", 0.3883, 0.2605, 0.5272], ["O", 0.4172, 0.1338, 0.4605], ["Mg", 0.3585, 0.1503, 0.8482], ["Al", 0.433, 0.6192, 0.6744], ["O", 0.4266, 0.541, 0.5697], ["Mg", 0.6785, 0.4385, 0.5158], ["O", 0.3236, 0.2963, 0.2959], ["O", 0.7248, 0.5506, 0.8308], ["O", 0.1252, 0.7002, 0.2371], ["O", 0.1052, 0.2833, 0.5485], ["Mg", 0.2491, 0.411, 0.5933], ["O", 0.4055, 0.7324, 0.6415], ["O", 0.4806, 0.1852, 0.5626], ["Al", 0.6904, 0.1714, 0.7562], ["O", 0.0113, 0.8865, 0.7932], ["O", 0.9601, 0.0112, 0.5553], ["Mg", 0.6697, 0.7911, 0.8742], ["O", 0.9852, 0.985, 0.6581], ["O", 0.148, 0.564, 0.4072], ["O", 0.1558, 0.3379, 0.3735], ["Mg", 0.757, 0.4426, 0.6382], ["O", 0.9775, 0.4054, 0.4919], ["O", 0.1666, 0.1065, 0.3703], ["Al", 0.2163, 0.3388, 0.7148], ["Al", 0.2287, 0.8132, 0.2815], ["Mg", 0.3708, 0.9932, 0.5791], ["Mg", 0.3082, 0.7306, 0.3865], ["O", 0.8305, 0.0941, 0.6367], ["O", 0.9508, 0.6488, 0.7868], ["O", 0.5304, 0.4583, 0.7548], ["O", 0.987, 0.3726, 0.7914], ["Al", 0.4339, 0.5435, 0.5024], ["O", 0.1145, 0.335, 0.8755], ["Mg", 0.7867, 0.4689, 0.7824], ["O", 0.8474, 0.1556, 0.5236], ["O", 0.3399, 0.9711, 0.2729], ["O", 0.3915, 0.3644, 0.3877], ["O", 0.8251, 0.2764, 0.8955], ["Al", 0.363, 0.8574, 0.4786], ["O", 0.7056, 0.9592, 0.457], ["O", 0.2644, 0.928, 0.5178], ["O", 0.3019, 0.8792, 0.8126], ["O", 0.4981, 0.1322, 0.8817], ["Al", 0.5586, 0.4807, 0.8227], ["Al", 0.3141, 0.1899, 0.6458], ["Mg", 0.9804, 0.2101, 0.365], ["Mg", 0.7329, 0.4437, 0.3281], ["Al", 0.2454, 0.268, 0.3568], ["O", 0.9117, 0.2577, 0.3076], ["Mg", 0.3885, 0.5625, 0.7932], ["O", 0.7036, 0.2703, 0.6227], ["O", 0.2944, 0.6221, 0.8304], ["O", 0.313, 0.7433, 0.3104], ["Mg", 0.7676, 0.2334, 0.3477], ["O", 0.8017, 0.7568, 0.6008], ["Al", 0.5422, 0.1856, 0.6254], ["O", 0.1173, 0.8414, 0.3193], ["Mg", 0.6397, 0.6451, 0.3175], ["Al", 0.8493, 0.0942, 0.4616], ["Mg", 0.5012, 0.4495, 0.6119], ["Mg", 0.9602, 0.6224, 0.7079], ["O", 0.5977, 0.0903, 0.3646], ["Al", 0.0991, 0.7856, 0.4383], ["Mg", 0.6638, 0.5754, 0.7081], ["Al", 0.8134, 0.8757, 0.3604], ["O", 0.6733, 0.4923, 0.5882], ["O", 0.2561, 0.0295, 0.6306], ["O", 0.2243, 0.7995, 0.6066], ["O", 0.0136, 0.8087, 0.5736], ["Mg", 0.9405, 0.8835, 0.7237], ["Mg", 0.2314, 0.2794, 0.8423], ["Al", 0.5357, 0.4459, 0.4196], ["Al", 0.021, 0.5021, 0.621], ["Al", 0.8091, 0.2231, 0.6396], ["O", 0.7645, 0.7302, 0.7531], ["O", 0.3704, 0.6023, 0.3702], ["O", 0.5023, 0.4322, 0.4885], ["O", 0.42, 0.3435, 0.847], ["Al", 0.2379, 0.4837, 0.4056], ["O", 0.3093, 0.7264, 0.5232], ["O", 0.8804, 0.859, 0.4186], ["Mg", 0.6708, 0.2114, 0.8562], ["Al", 0.8542, 0.7146, 0.8132], ["H", 0.9094, 0.2308, 0.2724], ["H", 0.045, 0.642, 0.2532], ["H", 0.1799, 0.4396, 0.2747], ["H", 0.7117, 0.2945, 0.2559], ["H", 0.1253, 0.3483, 0.9125], ["H", 0.5527, 0.8969, 0.9178], ["H", 0.8539, 0.3433, 0.9204], ["H", 0.4823, 0.0969, 0.9161]]}, "definitions": "The barrier for holes is the channel's valence edge less the insulator's, and that for electrons is the insulator's conduction edge less the channel's. By our own rule, the glass's valence edge passes over one filled level for every 20 anions, which in oxides usually puts it 0.2 to 0.7 eV under the highest, and with nitrogen can put it further. Its conduction edge passes over up to as many empty levels that are spread over fewer than ten atoms.", "run_times": ["r²SCAN and HSE06 on the channel in our DFT code, 2 runs (3 to 12 atoms): 17 to 235 s each on 16 vCPUs (AMD EPYC, Intel Xeon).", "melt, quench and vibrations of the glass with PET-MAD, 6 runs (126 atoms): 1,269 to 2,663 s each on 4 vCPUs (AMD EPYC, Intel Xeon).", "r²SCAN relaxation of the glass in our DFT code, 6 runs (126 atoms): 90 to 244 s each on 16 vCPUs (AMD EPYC, Intel Xeon).", "levels of the glass in our DFT code, once with HSE06 and twice with dielectric-dependent PBE0, 6 runs (126 atoms): 185 to 324 s each on 16 vCPUs (AMD EPYC).", "melt and quench of the film with PET-MAD, 16 runs (183 atoms): 3,259 to 4,164 s each on 4 vCPUs (AMD EPYC).", "relaxation of the sheet on the film with PET-MAD and D3, 16 runs (219 atoms): 639 to 955 s each on 4 vCPUs (AMD EPYC).", "r²SCAN+rVV10 relaxation of the stack in our DFT code, 16 runs (219 atoms): 109 to 239 s each on 16 vCPUs (AMD EPYC, Intel Xeon)."]}